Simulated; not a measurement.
{"formula": "Cs2PdBr2F4", "space_group": "I4/mmm", "property": "Bader charges", "method": {"name": "r²SCAN+rVV10, with Bader's analysis of the density", "program": "our DFT code", "known_error": "In our tests on over 100 crystals, our DFT code's and VASP's mean charges of an element differed by 0.01 e in the median, and by about 0.3 e at most, in perchlorates, where our DFT code's match a calculation with all the electrons."}, "notes": ["A Bader charge is not an oxidation state: in a salt it's usually smaller, and in an alloy it also counts how the atoms share the space.", "Our own script averages the atoms' charges, and gives any maximum of the density on a bond between two like atoms of a non-metal or metalloid to those atoms."], "caution": "The crystal's structure or ground state is in some doubt; see the notes after the results.", "structure": {"cell": {"a": 7.11, "c": 8.083}, "sites": [["Cs", "4d", 0, 0.5, 0.25], ["Pd", "2a", 0, 0, 0], ["Br", "4e", 0, 0, 0.3056], ["F", "8h", 0.1927, 0.1927, 0]], "relaxed_in": "r²SCAN+rVV10", "starting_structure": "a calculated one from the Alexandria database"}, "values": {"mean_charges_e": {"Cs": 0.9, "Pd": 1.45, "Br": -0.34, "F": -0.64}, "mean_basin_volumes_Å3": {"Cs": 34.2, "Pd": 11.6, "Br": 31.8, "F": 15.2}}, "ground_state": {"method": "r²SCAN+rVV10", "program": "our DFT code", "energy_above_hull_meV_per_atom": 33, "magnetic_order": "none"}, "notes_on_the_results": {"notes": ["The remaining notes are on the crystal's structure and ground state.", "In our tests on compounds of Rh, Ir, Pd, Pt or Au with oxygen or a halogen, so narrow a gap in r²SCAN+rVV10 was typically 45 to 65% narrower than HSE06's, which may itself be too wide."]}, "run_times": {"this_property": ["Our DFT code, r²SCAN+rVV10 single point with Bader charges (9 atoms, 192 k-points): 16 s on 4 vCPUs (Intel Xeon)."]}}